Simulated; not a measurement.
{"step": "SiF4* → SiF3* + F*", "covered_by": "Si*, 16 in the cell, or 14.3 a nm²", "face": "Mo(110)", "about": "Part of a network of reactions for the thermal atomic layer deposition of Mo on itself. The slab was cut from the crystal at rev-vdW-DF2's lattice (a = 3.149 Å), and is 6.7 Å thick, with its lowest 50% of atoms held. In rev-vdW-DF2's tests of this slab with Cl, CO and an adatom, a finer k-mesh than the energies' moved an energy of adsorption by up to 0.03 eV (1.5%), a wider cell (where the site was the same) by 0.02 eV (0.8%), and more held layers by 0.02 eV (0.9%), where the percentages are of those energies' mean size. ", "method": "Plane-wave PAW DFT in our DFT code. rev-vdW-DF2 made the structures and vibrations, from starts that learned potentials proposed, and r²SCAN+rVV10, optB88-vdW and RPBE are single points on those structures. optB88-vdW is close kin to rev-vdW-DF2, so their agreement shows little. RPBE has no dispersion, so it binds large fragments too weakly, to the slab and to each other. A star marks what is adsorbed. Energies are electronic, with no zero-point energy unless they say so. PET-MAD ran with D3 dispersion. The slab is Mo64, with its lowest 32 atoms held, in a cell of 1.12 nm² by 27.5 Å, with a dipole correction. Its k-mesh is 2×2 shifted for structures and 3×3 for energies, which are extrapolated from a Gaussian smearing of 0.2 eV. Each energy had a search for lower electronic states. rev-vdW-DF2's also tested for a magnet, and the other methods have spin only where it found one. In a bond or a structure the slab's atoms are marked (s) and the layer's (l), and z is from the slab's highest atom under the layer alone. Atoms count as bonded within 1.22 times the sum of their covalent radii plus 0.1 Å, and hollows of different stacking aren't told apart. Wavenumbers are with the slab held still, so by the reduced mass the stretch of a bond to one of its atoms is too low, by up to about half where that atom is much the lighter. The layer is held still too, so the stretch of a heavy atom's bond to one of its light atoms can be several times too low. The layer serves as the surface. Its atoms stay near their places in the lowest arrangement found in which all touch the slab, and none of the slab's moves by over about 1.8 Å. Each energy is taken against that layer alone. Whatever the equation names is added to the whole layer. Whether such a layer would form, or last at a process's temperature, isn't tested here. Each reactant and product is at its lowest found, in a cell of its own with the whole layer. But SiF4* was sought by landing the free molecule, so a lower form may lie behind a barrier. A path may pass through such a form, and the values still count from the given one.", "the_layer_alone_in_rev-vdW-DF2": {"copies_by_their_bonds": {"Si to 3 Mo": 9, "Si to 4 Mo": 5, "Si to 2 Mo": 2}, "contacts_of_bonding_length_between_copies": {"Si–Si": 26}}, "search": "The learned potential PET-MAD began 18 scans and 40 guesses with the bonds half made, and refined the lowest. DFT tried 3 of its lowest paths, and a lower one may exist. Moves between sites are taken to be faster than the step.", "known_errors": ["Against 15 barriers of small molecules on Ru, Rh, Ir and NiAl, derived from measurements (three are those of functionals that match molecular beams, one of them RPBE), the mean absolute error was 0.41 eV (46% of the mean size) in rev-vdW-DF2, 0.50 (55%) in r²SCAN+rVV10, 0.35 (39%) in optB88-vdW and 0.16 (18%) in RPBE. On average rev-vdW-DF2 put the 7 from the gas 0.56 eV (77%) too low, the 5 splittings on the surface 0.29 eV (31%) too low and the 3 recombinations 0.28 eV (22%) too high. In rev-vdW-DF2, 29 differences between them of over 0.2 eV (0.87 on average) were 58% off, and 86% had the right sign. So rev-vdW-DF2 missed our pass mark (0.2 eV and 25%, with differences under 50% off and 85% right in sign). RPBE met it. Trends between faces are barely tested. No measured case had a halogen, a precursor or a large ligand, or was on Mo or a silicide.", "That check is of clean faces. Among spectators only two values were checked, water's binding among O on Ru and CO's barrier to burning among O on Rh (with 0.44 of a layer, against the measured 0.5), and the mean absolute error was 0.18 eV (20% of the mean size) in rev-vdW-DF2, 0.33 (37%) in r²SCAN+rVV10, 0.18 (21%) in optB88-vdW and 0.27 (30%) in RPBE. These are too few for a pass.", "A lower arrangement may exist. A fragment that is no step's reactant has seldom had such a start.", "Of 161 random states and tops on covered faces, a search twice as long from another seed found one lower by over 0.1 eV for 29 (18%), by 1.12 eV at most, and only a higher one for 25. It found one for 1 of the 2 that had none.", "In 14 random cases with no spin in the narrower cells, VASP's r²SCAN+rVV10 gave the saddles' heights over their two ends within 0.008 eV of this program's on average (1.0% of their mean size), and 0.04 eV at worst."], "outcome": "The top is a saddle that was converged on DFT's forces, with a negative curvature along its mode. DFT relaxations from its two sides gave the structures before and after it. Those could stop at 0.05 eV/Å, so either may be a shelf and no true minimum.", "top_above_the_reactants_eV": {"covered": {"rev-vdW-DF2": 0.89, "r²SCAN+rVV10": 0.99, "optB88-vdW": 0.9, "RPBE": 1.27, "range": "0.38 eV, 38% of their mean size (0.10 eV without RPBE)"}, "clean": {"rev-vdW-DF2": 0.16, "r²SCAN+rVV10": 0.08, "optB88-vdW": 0.18, "RPBE": 0.5}}, "top_above_the_free_molecule_eV": {"covered": {"rev-vdW-DF2": 0.67, "r²SCAN+rVV10": 0.73, "optB88-vdW": 0.61, "RPBE": 1.35, "range": "0.74 eV, 88% of their mean size (0.12 eV without RPBE)", "signs": "agree"}, "clean": {"rev-vdW-DF2": -0.06, "r²SCAN+rVV10": -0.24, "optB88-vdW": -0.11, "RPBE": 0.62}}, "top_above_the_products_eV": {"covered": {"rev-vdW-DF2": 1.07, "r²SCAN+rVV10": 1.35, "optB88-vdW": 1.07, "RPBE": 1.14, "range": "0.28 eV, 24% of their mean size (0.28 eV without RPBE)"}, "clean": {"rev-vdW-DF2": 1.12, "r²SCAN+rVV10": 1.16, "optB88-vdW": 1.13, "RPBE": 0.99}}, "reaction_energy_eV": {"covered": {"rev-vdW-DF2": -0.18, "r²SCAN+rVV10": -0.35, "optB88-vdW": -0.16, "RPBE": 0.13, "range": "0.48 eV, 234% of their mean size (0.19 eV without RPBE)", "signs": "differ, but only by RPBE's"}, "clean": {"rev-vdW-DF2": -0.96, "r²SCAN+rVV10": -1.08, "optB88-vdW": -0.94, "RPBE": -0.49}}, "rise_of_the_top_from_the_clean_face_eV": {"rev-vdW-DF2": 0.73, "r²SCAN+rVV10": 0.97, "optB88-vdW": 0.72, "RPBE": 0.73, "range": "0.25 eV, 32% of their mean size (0.25 eV without RPBE)", "signs": "agree"}, "rates": {"about": "By transition-state theory, at kT/h over the highest in free energy of the top and the two sides, with no tunnelling, diffusion or count of equivalent paths. Where two fragments meet, a constant is per site, and is to be multiplied by both coverages. The adsorbate's atoms vibrate harmonically on a rigid slab, with imaginary modes and those under 50 cm⁻¹ raised to that, which understates the entropy of what is loosely bound. They leave out the layer's own vibrations and the entropy of its arrangements.", "°C": [200, 300, 400], "forward": {"rev-vdW-DF2_zero_point_change_to_the_top_eV": -0.04, "rev-vdW-DF2_prefactor_over_the_top_at_300_°C_per_s": "2.3e+11", "log10_rate_constant_per_s": {"rev-vdW-DF2": [2.3, 3.9, 5.1], "r²SCAN+rVV10": [1.2, 3.0, 4.3], "optB88-vdW": [2.2, 3.8, 4.9], "RPBE": [-1.7, 0.6, 2.2], "range": [4.0, 3.3, 2.9], "range_without_RPBE": [1.1, 0.9, 0.8]}}, "backward": {"rev-vdW-DF2_zero_point_change_to_the_top_eV": -0.02, "rev-vdW-DF2_prefactor_over_the_top_at_300_°C_per_s": "1.7e+12", "log10_rate_constant_per_s": {"rev-vdW-DF2": [1.0, 3.0, 4.4], "r²SCAN+rVV10": [-1.9, 0.5, 2.3], "optB88-vdW": [1.0, 3.0, 4.4], "RPBE": [0.3, 2.4, 3.8], "range": [2.9, 2.5, 2.1], "range_without_RPBE": [2.9, 2.5, 2.1]}}, "from_the_gas": {"about": "Of an ideal gas that is trapped at every collision, and then either leaves or takes this step, on 15 sites a nm².", "collisions_per_site_and_s_at_10_Pa": [7900.0, 7200.0, 6600.0], "log10_chance_per_collision": {"rev-vdW-DF2": [-10.7, -9.3, -8.3], "r²SCAN+rVV10": [-11.3, -9.8, -8.7], "optB88-vdW": [-10.0, -8.7, -7.8], "RPBE": [-18.0, -15.3, -13.4], "range": [8.0, 6.6, 5.6], "range_without_RPBE": [1.3, 1.1, 0.9]}}}, "in_rev-vdW-DF2": {"apart": {"SiF4*": "no bond to the slab", "F*": "F to 1 Si", "SiF3*": "Si to 1 Si"}, "along_the_path": {"before": {"eV_against_the_top_on_the_structures_mesh": -0.92, "parting_Si2–F4_Å": 1.57, "bonded": "no bond to the slab"}, "top": {"eV_against_the_top_on_the_structures_mesh": 0.0, "parting_Si2–F4_Å": 1.75, "bonded": "Si to 1 Si; F to 1 Si"}, "after": {"eV_against_the_top_on_the_structures_mesh": -0.62, "parting_Si2–F4_Å": 2.82, "bonded": "Si to 1 Si; F to 1 Si"}}, "at_the_top": {"bonds_to_the_slab_Å": {"Si2–Si(l)": [2.45], "F4–Si(l)": [2.28]}, "own_bonds_Å": {"F1–Si2": 1.61, "Si2–F3": 1.67, "Si2–F4": 1.75, "Si2–F5": 1.6}, "bader_charge_e": -0.5, "bader_charges_e": {"F1": -0.84, "Si2": 2.91, "F3": -0.86, "F4": -0.85, "F5": -0.85}, "work_function_eV": {"the_layer_alone": 4.97, "with_it": 5.88}, "wavenumbers_cm-1": "64i 38 58 74 106 150 202 314 324 366 415 474 687 788 892", "structure_Å": "F1 0.00 0.00 5.26; Si2 -0.67 1.07 4.26; F3 0.76 1.92 4.05; F4 -2.04 0.00 4.03; F5 -1.50 2.19 5.05; Si(l) -0.79 1.42 1.84; Si(l) -2.76 -0.80 2.03"}}, "notes": ["SiF4* is taken as it lands from the gas, with no full bond from its Si to the slab. A form with one may be much lower, and may be the one in which it lands on another face.", "On the clean face, the saddle's mode hardly changes the reacting Si–F distance, so it's mainly another motion, such as a turn, a slide or an approach to the slab.", "The two faces' tops are bound in unlike ways, so their difference includes a change of path."], "run_times": ["a search for a fragment's layers with the learned potential PET-MAD (89 atoms): 1,412 s on 16 vCPUs (AMD EPYC).", "anneals by molecular dynamics, and relaxations with a learned potential, and not DFT (80 atoms): 109 s on one shared H100.", "relaxations with a learned potential, and not DFT (80 atoms): 2 s on one shared H100.", "rev-vdW-DF2 relaxation of a slab in our DFT code, 5 runs (80 atoms): 53 to 78 s each on 16 vCPUs (AMD EPYC).", "rev-vdW-DF2 single point on a slab in our DFT code, with a search for lower electronic states, 4 runs (80 to 85 atoms): 24 to 543 s each on 16 vCPUs (AMD EPYC).", "a search for a fragment's poses with the learned potential PET-MAD (85 atoms): 689 s on 16 vCPUs (AMD EPYC).", "a search for a step's saddles with the learned potential PET-MAD (85 atoms): 1,546 s on 16 vCPUs (Intel Xeon).", "rev-vdW-DF2 search for a saddle and its ends in our DFT code, with the learned potential PET-MAD choosing the steps (85 atoms): 1,831 s on 16 vCPUs (Intel Xeon).", "r²SCAN+rVV10 single point on a slab in our DFT code, with a search for lower electronic states, 2 runs (80 to 85 atoms): 129 to 453 s each on 16 vCPUs (AMD EPYC, Intel Xeon).", "optB88-vdW single point on a slab in our DFT code, with a search for lower electronic states, 2 runs (80 to 85 atoms): 57 to 90 s each on 16 vCPUs (AMD EPYC).", "RPBE single point on a slab in our DFT code, with a search for lower electronic states, 2 runs (80 to 85 atoms): 35 to 48 s each on 16 vCPUs (AMD EPYC).", "rev-vdW-DF2 force constants of an adsorbate by finite differences in our DFT code (85 atoms): 443 s on 16 vCPUs (AMD EPYC)."]}